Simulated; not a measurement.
{"material": "amorphous Hf₆₆Sc₂₂Si₁₂ oxynitride with 22% N", "family": "amorphous high-κ oxides", "design": {"base": "Hf", "second": "Si", "second_percent": 12, "third": "Sc", "third_percent": 22, "fourth": null, "fourth_percent": 0, "nitrogen": 22}, "nominal_atomic_percent": {"Hf": 24.42, "N": 13.86, "O": 49.14, "Sc": 8.14, "Si": 4.44}, "method": "One cell of this glass, which learned potentials quenched from the melt and DFT then relaxed. One cell's values scatter about the glass's. Springs kept the hot anions from pairing. So fast a quench leaves more disorder than a real glass has, and the composition may really crystallise or unmix. VASP then calculated the cells in r²SCAN+rVV10 at one k-point, without spin. A cell counts as relaxed if no force is over 0.15 eV/Å. A learned potential proposes how the ions follow a strain or a field, and directions in which it slides are pinned. That can leave one cell's modulus a fifth too high. The moduli are Voigt's averages, an upper bound. Neighbours are counted within 1.32 times the cation's usual distance to its three nearest anions, and their means are over the cations. The mean bond length averages each kind of bond's median. The formation energy is from the elements' crystals and molecules, whose runs had their own cutoff and k-meshes, with no correction. The electrons' responses are plain r²SCAN's. The spectrum is of independent electrons on a finer mesh, with the empty bands raised by HSE06's shift. Tauc's line is fitted where α is 30,000 to 200,000 per cm, and no gap is given where it ends well below the cells' lowest transitions. The index is at 633 nm, from ε∞ in a finite field, with that spectrum's dispersion.", "check_against_measurements": {"summary": "Against measurements on dense films and bulk glasses of oxides and oxynitrides, this method's mean error, and its root-mean-square error in a change, were: density 1% low and 5% (45 cases); Young's modulus 18% low and 21% (29 cases); index 1% high and 3% (34 cases); dielectric constant κ 3% low and 37% (76 cases); Tauc gap 13% low and 23% (31 cases, and 1 with no value). Over amorphous materials of all sorts, they were 1% high and 2% for 50 bond lengths, and 1% high and 13% for 53 coordination numbers. No formation energy or thermal conductivity was compared.", "properties": {"density": {"bar": "met", "least_change_taken_as_resolved": "12%"}, "Young's modulus": {"bar": "missed, with an error in a change of 21% (23% among films), against a bar of 11% and 64% for predicting no change", "least_change_taken_as_resolved": "26%"}, "refractive index": {"bar": "missed, with an error in a change of 4.1% among films, against a bar of 3.5% and 19% for predicting no change", "least_change_taken_as_resolved": "7%"}, "dielectric constant κ": {"bar": "missed, with an error in a change of 37% (45% among films), against a bar of 15% and 90% for predicting no change", "least_change_taken_as_resolved": "57%"}, "Tauc gap": {"bar": "missed, with an error in a change of 23%, against a bar of 9% and 39% for predicting no change", "least_change_taken_as_resolved": "26%"}, "mean bond length": {"bar": "missed, with an error in a change of 2.7% among films, against a bar of 2% and 22% for predicting no change", "least_change_taken_as_resolved": "4%"}, "mean coordination number": {"bar": "missed, with an error in a change of 13% (15% among films), against a bar of 10% and 69% for predicting no change", "least_change_taken_as_resolved": "17%"}}}, "atoms_in_the_cell": {"Hf": 24, "N": 14, "O": 49, "Sc": 8, "Si": 5}, "density_g_per_cm3": 7.654, "youngs_modulus_gpa": 148.884, "mean_coordination": 5.649, "mean_bond_length_angstrom": 2.066, "formation_energy_ev_per_atom": -3.153, "static_dielectric_constant": 17.599, "refractive_index": 2.176, "tauc_gap_ev": 4.049, "bulk_modulus_gpa": 127.308, "shear_modulus_gpa": 57.04, "electronic_dielectric_constant": 4.544, "hse06_gap_between_levels_at_gamma_ev": 4.116, "failures": [], "structure_from_the_learned_potential": {"cubic_cell_side_angstrom": 10.794, "positions_angstrom": {"Hf": [[1.898, 5.609, 4.334], [9.348, 10.408, 8.757], [6.264, 2.158, 0.358], [9.26, 2.349, 6.624], [0.393, 7.08, 9.268], [5.725, 5.834, 0.238], [2.913, 4.778, 9.575], [1.52, 3.422, 6.69], [0.704, 1.989, 3.864], [9.335, 5.485, 6.128], [8.979, 4.497, 0.424], [4.21, 3.333, 2.381], [8.129, 6.897, 8.778], [7.69, 2.835, 3.559], [9.312, 1.446, 1.072], [4.977, 8.572, 1.154], [0.356, 7.981, 6.097], [6.321, 4.085, 8.271], [1.151, 0.053, 6.604], [2.783, 9.55, 9.199], [8.14, 8.74, 0.629], [8.619, 10.239, 5.318], [7.622, 6.387, 3.155], [2.949, 0.436, 1.767]], "N": [[7.438, 10.754, 9.527], [2.414, 3.119, 8.544], [10.032, 6.926, 7.483], [9.63, 8.622, 9.834], [1.344, 5.706, 10.623], [8.174, 2.758, 0.018], [1.744, 9.507, 4.729], [10.324, 0.6, 10.248], [5.649, 2.224, 9.203], [10.406, 3.923, 7.092], [6.667, 7.787, 10.184], [0.008, 3.291, 0.536], [5.596, 3.951, 1.04], [3.807, 9.568, 2.62]], "O": [[6.044, 5.993, 4.43], [1.985, 1.683, 5.711], [4.844, 5.15, 9.272], [4.759, 6.337, 6.675], [2.534, 2.063, 2.878], [10.024, 9.179, 4.236], [0.853, 0.138, 2.575], [8.31, 6.864, 4.958], [7.315, 1.379, 2.061], [10.093, 9.678, 6.752], [1.338, 8.936, 7.804], [0.073, 6.333, 4.937], [7.624, 5.436, 7.368], [4.714, 1.344, 1.62], [8.2, 0.429, 7.117], [7.71, 2.56, 7.921], [4.491, 8.655, 5.09], [7.63, 1.031, 4.547], [10.308, 1.002, 5.276], [3.908, 6.884, 0.519], [3.615, 4.757, 3.564], [6.591, 9.61, 1.702], [0.03, 1.277, 7.825], [7.153, 8.241, 7.45], [9.646, 5.926, 9.902], [9.264, 10.193, 1.512], [7.339, 5.187, 9.926], [4.47, 9.687, 10.336], [2.106, 0.293, 10.744], [2.75, 7.293, 3.401], [8.218, 4.602, 2.416], [9.709, 2.238, 2.928], [2.744, 3.738, 0.72], [5.687, 3.095, 3.839], [4.012, 8.395, 8.021], [1.606, 8.411, 10.443], [8.738, 7.246, 1.717], [2.3, 7.215, 5.995], [5.602, 0.294, 7.553], [1.226, 5.308, 2.326], [6.044, 6.945, 1.954], [0.84, 3.786, 4.542], [2.664, 0.357, 7.992], [8.468, 3.657, 5.244], [7.063, 9.293, 4.514], [2.79, 4.716, 5.959], [2.417, 6.349, 8.34], [5.132, 3.392, 6.823], [0.759, 8.496, 2.159]], "Sc": [[0.224, 9.761, 0.514], [2.023, 7.07, 1.371], [6.284, 10.74, 3.274], [0.965, 1.908, 9.721], [4.181, 1.826, 7.822], [5.977, 9.237, 8.769], [6.183, 7.635, 5.657], [4.817, 4.679, 5.245]], "Si": [[6.859, 1.088, 8.332], [0.597, 9.5, 3.427], [3.241, 8.728, 4.096], [1.217, 4.409, 0.946], [3.41, 7.067, 7.202]]}}, "structure_relaxed_by_dft": {"cubic_cell_side_angstrom": 10.774, "positions_angstrom": {"Hf": [[1.895, 5.593, 4.33], [9.343, 10.385, 8.721], [6.255, 2.146, 0.367], [9.238, 2.327, 6.618], [0.414, 7.049, 9.234], [5.736, 5.837, 0.24], [2.942, 4.766, 9.594], [1.524, 3.432, 6.695], [0.7, 1.984, 3.875], [9.319, 5.457, 6.096], [8.978, 4.531, 0.438], [4.206, 3.326, 2.398], [8.129, 6.885, 8.757], [7.687, 2.858, 3.542], [9.321, 1.464, 1.075], [4.946, 8.553, 1.153], [0.339, 7.964, 6.068], [6.336, 4.091, 8.267], [1.145, 0.046, 6.594], [2.762, 9.536, 9.181], [8.101, 8.771, 0.591], [8.568, 10.202, 5.321], [7.631, 6.433, 3.144], [2.93, 0.454, 1.768]], "N": [[7.433, 10.73, 9.539], [2.439, 3.114, 8.539], [10.025, 6.896, 7.456], [9.619, 8.604, 9.8], [1.333, 5.675, 10.614], [8.166, 2.784, 0.05], [1.721, 9.487, 4.712], [10.318, 0.589, 10.227], [5.644, 2.221, 9.186], [10.382, 3.903, 7.096], [6.643, 7.774, 10.145], [0.006, 3.251, 0.563], [5.586, 3.946, 1.035], [3.759, 9.551, 2.604]], "O": [[6.072, 5.961, 4.412], [1.973, 1.684, 5.711], [4.859, 5.151, 9.253], [4.765, 6.322, 6.655], [2.531, 2.066, 2.894], [9.977, 9.169, 4.218], [0.845, 0.155, 2.569], [8.299, 6.905, 4.96], [7.326, 1.381, 2.059], [10.059, 9.652, 6.737], [1.32, 8.917, 7.799], [0.06, 6.316, 4.918], [7.607, 5.444, 7.336], [4.715, 1.337, 1.629], [8.15, 0.424, 7.107], [7.71, 2.552, 7.933], [4.467, 8.616, 5.075], [7.63, 1.025, 4.526], [10.284, 0.988, 5.275], [3.898, 6.853, 0.51], [3.628, 4.775, 3.555], [6.546, 9.622, 1.671], [0.008, 1.25, 7.815], [7.17, 8.256, 7.421], [9.642, 5.903, 9.853], [9.249, 10.175, 1.508], [7.34, 5.179, 9.911], [4.454, 9.658, 10.306], [2.103, 0.283, 10.723], [2.725, 7.277, 3.387], [8.207, 4.625, 2.441], [9.691, 2.256, 2.948], [2.741, 3.716, 0.727], [5.667, 3.056, 3.851], [3.991, 8.378, 7.998], [1.61, 8.373, 10.426], [8.694, 7.2, 1.608], [2.281, 7.193, 5.987], [5.589, 0.292, 7.551], [1.222, 5.283, 2.336], [6.024, 6.955, 1.967], [0.839, 3.784, 4.557], [2.646, 0.371, 7.986], [8.433, 3.64, 5.249], [7.018, 9.268, 4.467], [2.806, 4.71, 5.947], [2.425, 6.316, 8.333], [5.146, 3.386, 6.812], [0.734, 8.478, 2.147]], "Sc": [[0.225, 9.719, 0.5], [2.012, 7.053, 1.37], [6.279, 10.757, 3.249], [0.989, 1.876, 9.696], [4.181, 1.836, 7.788], [5.943, 9.215, 8.738], [6.191, 7.608, 5.644], [4.826, 4.662, 5.233]], "Si": [[6.849, 1.083, 8.334], [0.572, 9.489, 3.412], [3.219, 8.714, 4.082], [1.208, 4.378, 0.958], [3.406, 7.043, 7.183]]}}, "run_times": ["melt and quench on the learned potential PET-MAD-S 1.6 (with VASP's single points, to correct its pressure), 6 runs (100 atoms): 5,963 to 9,784 s each on 4 vCPUs (AMD EPYC).", "r²SCAN+rVV10 relaxation in VASP, 6 runs (100 atoms): 321 to 1,356 s each on 16 vCPUs (AMD EPYC, Intel Xeon).", "r²SCAN response to a field in VASP, 4 runs (100 atoms): 1,177 to 2,748 s each on 16 vCPUs (AMD EPYC, Intel Xeon).", "r²SCAN+rVV10 force constants in VASP, 4 runs (100 atoms): 769 to 1,359 s each on 16 vCPUs (AMD EPYC).", "r²SCAN+rVV10 elastic constants in VASP, 6 runs (100 atoms): 813 to 1,698 s each on 16 vCPUs (AMD EPYC, Intel Xeon).", "HSE06 levels in VASP, 4 runs (100 atoms): 149 to 350 s each on 16 vCPUs (AMD EPYC, Intel Xeon).", "r²SCAN optical spectrum in VASP, 4 runs (100 atoms): 512 to 1,264 s each on 16 vCPUs (AMD EPYC)."]}